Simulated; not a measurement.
{"formula": "Ga2S3", "space_group": "I4_1md", "property": "infrared spectrum", "method": {"name": "r²SCAN+rVV10, from the harmonic vibrations at Γ and the Born charges, with the response to a field in r²SCAN", "program": "dft", "known_error": "In our tests of r²SCAN on 200 measured infrared and Raman lines of 41 crystals, half of the frequencies were within 1.6% and nine in ten within 7%, soft ones worst, but no intensity was compared with a measurement."}, "notes": ["By symmetry, the optical modes are 5B1 + 2B2, seen in Raman spectra alone; 4A1 + 7E, seen in both Raman and infrared spectra; and 2A2, seen in neither.", "Only a few kinds of bond are examined in naming a mode's motion, so it may also stretch others.", "The lines are at their harmonic, transverse frequencies. Stability away from Γ wasn't calculated. Intensities are areas, averaged over directions and for a mole of the formula as it's written. A relative one has the largest as 100, and is null where symmetry forbids the line. Brackets give the direction of the field that is absorbed. Only the main shares of the kinetic energy are given.", "The remaining notes are on the crystal's structure and ground state.", "The gap in r²SCAN+rVV10 is typically 20 to 30% too narrow, by our tests."], "caution": "The crystal's structure or ground state is in some doubt; see the notes after the results.", "structure": {"cell": {"a": 6.737, "c": 10.522}, "sites": [["Ga", "8b", 0, 0.2333, 0], ["S", "4a", 0, 0, 0.6258], ["S", "8b", 0, 0.2493, 0.2165]], "relaxed_in": "r²SCAN+rVV10", "starting_structure": "a calculated one from the Alexandria database"}, "values": {"infrared_active_lines": 11, "strongest_line_cm-1": 275, "its_intensity_km_per_mol": 546, "total_intensity_km_per_mol": 1379, "highest_polar_longitudinal_frequency_cm-1": 414, "lines": [{"frequency_cm-1": 69, "symmetry": "B2", "relative_intensity": null, "raman_active": true, "kinetic_energy": "Ga 73%, S 27%"}, {"frequency_cm-1": 78, "symmetry": "E (⊥ c)", "relative_intensity": 0, "raman_active": true, "kinetic_energy": "Ga 63%, S 37%"}, {"frequency_cm-1": 88, "symmetry": "E (⊥ c)", "relative_intensity": 4, "raman_active": true, "kinetic_energy": "S 73%, Ga 27%"}, {"frequency_cm-1": 118, "symmetry": "B1", "relative_intensity": null, "raman_active": true, "kinetic_energy": "Ga 56%, S 44%"}, {"frequency_cm-1": 119, "symmetry": "A2", "relative_intensity": null, "raman_active": false, "kinetic_energy": "Ga 87%"}, {"frequency_cm-1": 126, "symmetry": "E (⊥ c)", "relative_intensity": 0, "raman_active": true, "kinetic_energy": "S 51%, Ga 49%"}, {"frequency_cm-1": 170, "symmetry": "A1 (∥ c)", "relative_intensity": 9, "raman_active": true, "kinetic_energy": "Ga 70%, S 30%"}, {"frequency_cm-1": 232, "symmetry": "B1", "relative_intensity": null, "raman_active": true, "kinetic_energy": "Ga 75%, S 25%"}, {"frequency_cm-1": 255, "symmetry": "B2", "relative_intensity": null, "raman_active": true, "kinetic_energy": "S 73%, Ga 27%", "motion": "stretches Ga–S"}, {"frequency_cm-1": 275, "symmetry": "E (⊥ c)", "relative_intensity": 100, "raman_active": true, "kinetic_energy": "S 70%, Ga 30%", "motion": "stretches Ga–S"}, {"frequency_cm-1": 279, "symmetry": "A2", "relative_intensity": null, "raman_active": false, "kinetic_energy": "S 87%", "motion": "stretches Ga–S"}, {"frequency_cm-1": 306, "symmetry": "A1 (∥ c)", "relative_intensity": 7, "raman_active": true, "kinetic_energy": "S 94%"}, {"frequency_cm-1": 324, "symmetry": "E (⊥ c)", "relative_intensity": 12, "raman_active": true, "kinetic_energy": "S 63%, Ga 37%", "motion": "stretches Ga–S"}, {"frequency_cm-1": 341, "symmetry": "B1", "relative_intensity": null, "raman_active": true, "kinetic_energy": "S 82%, Ga 18%"}, {"frequency_cm-1": 341, "symmetry": "B1", "relative_intensity": null, "raman_active": true, "kinetic_energy": "S 68%, Ga 32%", "motion": "stretches Ga–S"}, {"frequency_cm-1": 342, "symmetry": "E (⊥ c)", "relative_intensity": 11, "raman_active": true, "kinetic_energy": "S 90%", "motion": "stretches Ga–S"}, {"frequency_cm-1": 346, "symmetry": "A1 (∥ c)", "relative_intensity": 45, "raman_active": true, "kinetic_energy": "S 84%, Ga 16%", "motion": "stretches Ga–S"}, {"frequency_cm-1": 390, "symmetry": "E (⊥ c)", "relative_intensity": 51, "raman_active": true, "kinetic_energy": "S 75%, Ga 25%", "motion": "stretches Ga–S"}, {"frequency_cm-1": 392, "symmetry": "A1 (∥ c)", "relative_intensity": 12, "raman_active": true, "kinetic_energy": "S 52%, Ga 48%", "motion": "stretches Ga–S"}, {"frequency_cm-1": 411, "symmetry": "B1", "relative_intensity": null, "raman_active": true, "kinetic_energy": "S 82%, Ga 18%", "motion": "stretches Ga–S"}]}, "measured": ["Measured on Ga2S3 (γ, F-43m): zone-centre LO phonon 10.8 THz (298 K, infrared reflectivity)."], "ground_state": {"method": "r²SCAN+rVV10", "program": "dft", "energy_above_hull_meV_per_atom": 31, "magnetic_order": "none"}, "notes_on_the_results": {"notes": ["The Born charges, as means over directions and each element's atoms, are 2.42 for Ga and −1.61 for S. A line's dipole needn't follow from the mean Born charges, since their principal values run from 1.63 to 3.55 for Ga and from −2.72 to −0.67 for S.", "The remaining notes are on the crystal's structure and ground state.", "The crystal lies 31 meV per atom above another structure of this formula, a measured one (COD 8101056) in space group Cc."]}, "run_times": {"this_property": ["r²SCAN+rVV10 finite-difference Γ-point phonons with their ground state (10 atoms, 75 k-points): 42 s on 16 vCPUs (AMD EPYC).", "r²SCAN DFPT permittivity and Born charges with their ground state (10 atoms, 75 k-points, further k-points of its own for the field's response): 14 s on 16 vCPUs (AMD EPYC).", "Together these used 15 vCPU-minutes."]}}